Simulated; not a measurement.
{"material": "amorphous Si₉₅Zn₅ oxide", "family": "silicate glasses and oxynitrides", "design": {"base": "Si", "second": "Zn", "second_percent": 5, "third": null, "third_percent": 0, "fourth": null, "fourth_percent": 0, "nitrogen": 0}, "nominal_atomic_percent": {"O": 66.1, "Si": 32.2, "Zn": 1.69}, "method": "The learned potential PET-MAD-S 1.6 cooled 6 melts of about 100 atoms (starting temperature 4400 to 4500 K) at 98 to 99 K/ps, with its pressure corrected to DFT's, to 45% of their starting temperature, and then to 300 K in a few ps. r²SCAN+rVV10 then relaxed each glass's atoms and volume at 0 K. Springs kept the hot anions from pairing. So fast a quench leaves more disorder than a real glass has, and the composition may really crystallise or unmix. VASP then calculated the cells in r²SCAN+rVV10 at one k-point, without spin. A cell counts as relaxed if no force is over 0.15 eV/Å. A learned potential proposes how the ions follow a strain or a field, and directions in which it slides are pinned. That can leave one cell's modulus a fifth too high. The moduli are Voigt's averages, an upper bound. Neighbours are counted within 1.32 times the cation's usual distance to its three nearest anions, and their means are over the cations. The mean bond length averages each kind of bond's median. The formation energy is from the elements' crystals and molecules, whose runs had their own cutoff and k-meshes, with no correction. The electrons' responses are plain r²SCAN's. The spectrum is of independent electrons on a finer mesh, with the empty bands raised by HSE06's shift. Tauc's line is fitted where α is 30,000 to 200,000 per cm, and no gap is given where it ends well below the cells' lowest transitions. The index is at 633 nm, from ε∞ in a finite field, with that spectrum's dispersion.", "check_against_measurements": {"summary": "Against measurements on dense films and bulk glasses of oxides and oxynitrides, this method's mean error, and its root-mean-square error in a change, were: density 1% low and 5% (45 cases); Young's modulus 18% low and 21% (29 cases); index 1% high and 3% (34 cases); dielectric constant κ 3% low and 37% (76 cases); Tauc gap 13% low and 23% (31 cases, and 1 with no value). Over amorphous materials of all sorts, they were 1% high and 2% for 50 bond lengths, and 1% high and 13% for 53 coordination numbers. No formation energy or thermal conductivity was compared.", "properties": {"density": {"bar": "met", "least_change_taken_as_resolved": "12%"}, "Young's modulus": {"bar": "missed, with an error in a change of 21% (23% among films), against a bar of 11% and 64% for predicting no change", "least_change_taken_as_resolved": "26%"}, "refractive index": {"bar": "missed, with an error in a change of 4.1% among films, against a bar of 3.5% and 19% for predicting no change", "least_change_taken_as_resolved": "7%"}, "dielectric constant κ": {"bar": "missed, with an error in a change of 37% (45% among films), against a bar of 15% and 90% for predicting no change", "least_change_taken_as_resolved": "57%"}, "Tauc gap": {"bar": "missed, with an error in a change of 23%, against a bar of 9% and 39% for predicting no change", "least_change_taken_as_resolved": "26%"}, "mean bond length": {"bar": "missed, with an error in a change of 2.7% among films, against a bar of 2% and 22% for predicting no change", "least_change_taken_as_resolved": "4%"}, "mean coordination number": {"bar": "missed, with an error in a change of 13% (15% among films), against a bar of 10% and 69% for predicting no change", "least_change_taken_as_resolved": "17%"}}}, "density_g_per_cm3": {"mean": 2.314, "standard_error": 0.039, "cells": 6}, "youngs_modulus_gpa": {"mean": 62.776, "standard_error": 4.012, "cells": 6}, "refractive_index": {"mean": 1.482, "standard_error": 0.01, "cells": 4}, "static_dielectric_constant": {"mean": 4.111, "standard_error": 0.145, "cells": 4}, "tauc_gap_ev": {"mean": 6.971, "standard_error": 0.324, "cells": 4}, "mean_coordination": {"mean": 3.961, "standard_error": 0.01, "cells": 6}, "mean_bond_length_angstrom": {"mean": 1.629, "standard_error": 0.002, "cells": 6}, "formation_energy_ev_per_atom": {"mean": -2.907, "standard_error": 0.01, "cells": 6}, "reuss_lower_bound_on_youngs_modulus_gpa": 52.119, "neighbours": {"O": {"Si": {"number": 1.95, "median_distance_angstrom": 1.62}, "Zn": {"number": 0.08, "median_distance_angstrom": 1.854}}, "Si": {"O": {"number": 4.0, "median_distance_angstrom": 1.62}}, "Zn": {"O": {"number": 3.2, "median_distance_angstrom": 1.854}}}, "spectrum": {"note": "Near and below the gap it includes the defect states that so fast a quench leaves.", "photon_energy_ev": [6.0, 6.5, 7.0, 7.5, 8.0, 8.5, 9.0, 9.5, 10.0], "epsilon_2": [0.005, 0.033, 0.061, 0.103, 0.134, 0.214, 0.308, 0.495, 0.778]}, "notes_on_the_results": {"remarks": ["HSE06's highest filled and lowest empty levels at Γ, which may be a defect's, lie 5.50, 6.87, 6.47, 5.97 eV apart in the cells. It puts the six levels on each side of the gap 1.21 eV further apart, on average, than r²SCAN does.", "Tauc's line is fitted to the cells' mean r²SCAN spectrum of independent electrons, raised by that much, where α is 30,000 to 200,000 cm⁻¹. α first reaches 10,000 cm⁻¹ at 6.90 eV and 100,000 cm⁻¹ at 9.25 eV.", "The cells' own indices are 1.467, 1.464, 1.494, 1.503, and those cells' mean density is 2.345 g/cm³."]}, "run_times": ["melt and quench on the learned potential PET-MAD-S 1.6 (with VASP's single points, to correct its pressure), 6 runs (100 to 101 atoms): 3,277 to 8,249 s each on 4 vCPUs (AMD EPYC, Intel Xeon).", "r²SCAN+rVV10 relaxation in VASP, 6 runs (100 to 101 atoms): 782 to 1,248 s each on 16 vCPUs (AMD EPYC, Intel Xeon).", "r²SCAN response to a field in VASP, 4 runs (100 to 101 atoms): 673 to 1,471 s each on 16 vCPUs (AMD EPYC, Intel Xeon).", "r²SCAN response to a field in VASP (again, by damped steps, as the Born charges had missed their sum rule), 2 runs (100 to 101 atoms): 1,385 to 2,430 s each on 16 vCPUs (AMD EPYC).", "r²SCAN+rVV10 force constants in VASP, 4 runs (100 to 101 atoms): 1,100 to 1,558 s each on 16 vCPUs (AMD EPYC).", "r²SCAN+rVV10 elastic constants in VASP, 6 runs (100 to 101 atoms): 1,368 to 2,342 s each on 16 vCPUs (AMD EPYC, Intel Xeon).", "HSE06 levels in VASP, 4 runs (100 to 101 atoms): 155 to 209 s each on 16 vCPUs (AMD EPYC, Intel Xeon).", "r²SCAN optical spectrum in VASP, 4 runs (100 to 101 atoms): 340 to 589 s each on 16 vCPUs (AMD EPYC, Intel Xeon)."]}